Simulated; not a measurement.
{"formula": "Ca2MgZn", "space_group": "P4/mmm", "property": "electric field gradients and quadrupole couplings", "method": {"name": "r²SCAN", "program": "dft", "known_error": "In our tests on 74 crystals, 83 quadrupole couplings of various elements lay typically 10% from the measured ones, and within 25% four times in five, though small ones can be far off."}, "notes": ["The gradients are for atoms at rest. Vzz is the tensor's principal value of largest size. A coupling is the size of eQVzz/h, for the isotope's tabulated quadrupole moment Q (Stone, IAEA, INDC(NDS)-0833, 2021)."], "caution": "Some of these results are doubtful; see the notes after them.", "values": {"sites": {"Ca": {"Vzz_1e21_V_per_m2": 0.06, "asymmetry": 0.0, "isotope": "43Ca", "quadrupole_coupling_size_MHz": 0.063, "highest_NQR_line_MHz": 0.013}, "Mg": {"Vzz_1e21_V_per_m2": -0.22, "asymmetry": 0.0, "isotope": "25Mg", "quadrupole_coupling_size_MHz": 1.07, "highest_NQR_line_MHz": 0.322}, "Zn": {"Vzz_1e21_V_per_m2": -0.06, "asymmetry": 0.0, "Vzz_axis": "along c", "isotope": "67Zn", "quadrupole_coupling_size_MHz": 0.19, "highest_NQR_line_MHz": 0.057}}}, "structure": {"cell": {"a": 3.706, "c": 8.068}, "sites": [["Ca", "2g", 0, 0, 0.2803], ["Mg", "1c", 0.5, 0.5, 0], ["Zn", "1d", 0.5, 0.5, 0.5]], "relaxed_in": "r²SCAN", "starting_structure": "a calculated one from the Alexandria database"}, "ground_state": {"method": "r²SCAN", "program": "dft", "energy_above_hull_meV_per_atom": 21, "magnetic_order": "none"}, "notes_on_the_results": {"notes": ["At Zn, a coarser mesh of k-points changes the gradient by 19%.", "At Ca and Mg, a coarser mesh of k-points may change the gradient by up to a quarter, or by 0.04 × 10²¹ V/m² where it is small.", "The remaining notes are on the crystal's structure and ground state.", "Another structure of this formula, one from Alexandria in space group Cmcm, lies 9 meV per atom below the crystal."]}, "run_times": {"this_property": ["r²SCAN single point with electric field gradients (4 atoms, 8,820 k-points): 14 s on 16 vCPUs (AMD EPYC).", "r²SCAN single point with electric field gradients (4 atoms, 3,388 k-points): 24 s on 4 vCPUs (Intel Xeon).", "Together these used 5.3 vCPU-minutes."]}}